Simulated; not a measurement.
{"material": "amorphous Si₀.₈Hf₀.₂O₁.₇₁N₀.₁₉ on GaN", "family": "amorphous insulators on GaN and silicon carbide", "design": {"channel": "GaN", "host": "Si", "guest": "Hf", "share": 0.2, "nitrogen": 0.1}, "what": "one cell of amorphous Si₀.₈Hf₀.₂O₁.₇₁N₀.₁₉", "formula": "Hf8N8O68Si32", "method": "Quenched from the melt with the learned potential PET-MAD, which also gave the vibrations, and relaxed with its cell in r²SCAN (our DFT code). The gap with vibrations is from one snapshot, so its difference from the gap at rest is noisy. A gap is at Γ. It passes over one filled level for every 20 anions, and up to as many empty ones that are spread over fewer than ten atoms. The optical permittivity is from r²SCAN in VASP.", "check_against_measurements": {"summary": "Barriers for holes were compared with 18 photoemission values from three groups, mostly of simple oxides on GaN. A change of insulator within one group's values was 0.63 eV off, against 1.03 eV for predicting no change, but among the metal oxides alone it was hardly better than predicting no change. Barriers for electrons failed the same check (1.6 eV off, no better than no change), and oxynitrides, the interface's own dipole and the other properties are unchecked.", "properties": {"barrier for holes": {"bar": "missed, with an error in a change of 0.63 eV, where 0.5 was allowed and predicting no change gives 1.03", "least_change_taken_as_resolved": "0.65 eV"}}, "failed": {"barrier for electrons": "an error in a change of 1.63 eV, against a bar of 0.50 and 1.60 for predicting no change"}}, "known_limit": "Against 12 measured cases on GaN and SiC, ten of this method's conduction edges were within about 0.8 eV, as often high as low. MgO's was about 3 eV too low, and that of an oxide of Al and Ti 1.5 eV too high. So a change in the barrier for electrons between insulators was no better than predicting none.", "caveats": ["By our own rule, a cell is partly crystallised if its cations' strongest Bragg peak is over half a perfect crystal's. Glassy ones have 0.15 to 0.4 of it, and some lie between.", "The hybrid's gaps of these glasses can miss those of real films by about 2 eV either way. Silica's is 9.9 eV against a measured 8.9 (Afanas'ev and Stesmans, 2000), and MgO's barriers on GaN are 2.3 eV for holes and 0.1 for electrons, against a measured 1.2 and 2.8 (Supardan and colleagues, 2019)."], "quench_ps": 13.8, "partly_crystallised": false, "density_g_cm3": 3.55, "optical_permittivity_zz": 2.621, "gap_ev": {"r2scan": 4.845, "hse06": 6.159, "dielectric_dependent_pbe0": 7.942, "dielectric_dependent_pbe0_with_vibrations": 7.417}, "cations": {"Hf": {"anions_around": 6.0, "median_bond_angstrom": 2.12}, "Si": {"anions_around": 4.0, "median_bond_angstrom": 1.631}}, "largest_force_left_ev_angstrom": 0.042, "structure_from_learned_potential": {"lattice_angstrom": [[11.839, 0.0, 0.0], [0.0, 11.839, 0.0], [0.0, 0.0, 11.839]], "sites_fractional": [["O", 0.0733, 0.9622, 0.861], ["Hf", 0.5232, 0.0386, 0.7204], ["N", 0.5263, 0.194, 0.9739], ["O", 0.4889, 0.4107, 0.5814], ["Si", 0.786, 0.2042, 0.7559], ["O", 0.7712, 0.9396, 0.0427], ["Si", 0.0603, 0.7834, 0.3168], ["O", 0.9269, 0.3539, 0.5749], ["Si", 0.6992, 0.4412, 0.7709], ["O", 0.3176, 0.2917, 0.5087], ["O", 0.2571, 0.8328, 0.8695], ["Si", 0.6807, 0.4095, 0.1122], ["O", 0.4974, 0.1211, 0.1947], ["Si", 0.7312, 0.5981, 0.9792], ["O", 0.0421, 0.864, 0.4279], ["O", 0.7311, 0.0979, 0.4169], ["Si", 0.3196, 0.8389, 0.6277], ["Si", 0.3618, 0.4171, 0.5301], ["N", 0.581, 0.5738, 0.4409], ["Si", 0.1005, 0.5325, 0.0381], ["O", 0.2667, 0.0819, 0.5536], ["O", 0.4187, 0.5696, 0.7678], ["O", 0.5718, 0.8418, 0.3882], ["O", 0.5723, 0.4172, 0.8138], ["O", 0.7558, 0.9168, 0.2955], ["Si", 0.8009, 0.0439, 0.3094], ["O", 0.405, 0.1309, 0.3905], ["O", 0.2823, 0.0907, 0.1964], ["Si", 0.0377, 0.5353, 0.3839], ["O", 0.9334, 0.0401, 0.3472], ["O", 0.7039, 0.7047, 0.2603], ["Si", 0.1154, 0.3807, 0.2176], ["O", 0.3733, 0.8736, 0.5073], ["O", 0.0604, 0.4055, 0.3384], ["O", 0.5812, 0.8587, 0.1641], ["O", 0.3599, 0.2798, 0.1134], ["O", 0.3202, 0.6384, 0.1688], ["Si", 0.9724, 0.9788, 0.4642], ["Si", 0.4356, 0.8431, 0.3887], ["N", 0.7953, 0.3392, 0.7985], ["O", 0.2352, 0.4421, 0.2188], ["Si", 0.3674, 0.1637, 0.5168], ["Si", 0.2429, 0.1944, 0.1171], ["O", 0.9462, 0.7727, 0.2432], ["Hf", 0.0556, 0.1229, 0.9083], ["Hf", 0.9929, 0.2098, 0.641], ["Si", 0.6231, 0.4826, 0.3312], ["O", 0.7934, 0.1087, 0.1897], ["O", 0.0328, 0.4429, 0.1199], ["O", 0.4992, 0.5178, 0.2592], ["O", 0.0236, 0.5469, 0.9209], ["Hf", 0.6208, 0.8644, 0.0034], ["O", 0.1371, 0.2516, 0.1841], ["O", 0.9135, 0.1534, 0.7877], ["Si", 0.752, 0.0499, 0.5449], ["Hf", 0.1843, 0.3896, 0.8391], ["O", 0.8538, 0.9567, 0.5345], ["O", 0.3457, 0.3637, 0.8176], ["O", 0.6358, 0.5124, 0.0343], ["O", 0.6797, 0.7192, 0.9541], ["Hf", 0.8884, 0.4122, 0.9425], ["Si", 0.0108, 0.4511, 0.6199], ["O", 0.1984, 0.1633, 0.9925], ["Si", 0.4942, 0.2249, 0.1023], ["Si", 0.2991, 0.5864, 0.703], ["N", 0.8485, 0.5755, 0.0539], ["N", 0.118, 0.6438, 0.3288], ["O", 0.0963, 0.3595, 0.6863], ["O", 0.0592, 0.7486, 0.7955], ["O", 0.7619, 0.5357, 0.8544], ["O", 0.9076, 0.5604, 0.3512], ["O", 0.7876, 0.3466, 0.0578], ["O", 0.6464, 0.3811, 0.4236], ["Si", 0.6529, 0.831, 0.2761], ["Si", 0.3798, 0.8945, 0.8554], ["N", 0.044, 0.0691, 0.5499], ["O", 0.3991, 0.7121, 0.3637], ["O", 0.6474, 0.9978, 0.6121], ["O", 0.2827, 0.4831, 0.6151], ["O", 0.5716, 0.3329, 0.1505], ["Si", 0.8225, 0.0632, 0.0614], ["O", 0.4329, 0.488, 0.9759], ["Si", 0.6309, 0.1278, 0.9193], ["Hf", 0.8495, 0.6392, 0.2162], ["O", 0.4253, 0.8659, 0.7171], ["Si", 0.445, 0.4565, 0.8449], ["N", 0.1951, 0.9075, 0.6703], ["Si", 0.4512, 0.5889, 0.3761], ["O", 0.3881, 0.0281, 0.8305], ["O", 0.4618, 0.8419, 0.9464], ["O", 0.2952, 0.705, 0.6355], ["O", 0.0323, 0.3148, 0.9079], ["Si", 0.1405, 0.8621, 0.8016], ["O", 0.692, 0.477, 0.637], ["O", 0.1334, 0.1396, 0.7312], ["Si", 0.1967, 0.6822, 0.2079], ["O", 0.1191, 0.6523, 0.0948], ["O", 0.3601, 0.4981, 0.4199], ["O", 0.6103, 0.9948, 0.8811], ["O", 0.4633, 0.1479, 0.6118], ["Si", 0.6059, 0.4608, 0.5329], ["O", 0.757, 0.1433, 0.9687], ["O", 0.0598, 0.5281, 0.5192], ["Hf", 0.3668, 0.4827, 0.1251], ["O", 0.2134, 0.4644, 0.9996], ["O", 0.9537, 0.0859, 0.0317], ["Si", 0.3957, 0.067, 0.2701], ["O", 0.6544, 0.1633, 0.7807], ["O", 0.9715, 0.5462, 0.7149], ["O", 0.1709, 0.8166, 0.2358], ["Si", 0.1619, 0.0439, 0.6301], ["O", 0.8015, 0.1643, 0.6191], ["O", 0.7179, 0.4714, 0.2341], ["Si", 0.0605, 0.6128, 0.798], ["O", 0.3951, 0.933, 0.2951], ["N", 0.1895, 0.5595, 0.7881]]}, "structure_after_r2scan": {"lattice_angstrom": [[11.936, -0.026, -0.096], [-0.026, 11.701, -0.063], [-0.096, -0.063, 11.813]], "sites_fractional": [["O", 0.0728, 0.9633, 0.8592], ["Hf", 0.5234, 0.0394, 0.7167], ["N", 0.5298, 0.1935, 0.9762], ["O", 0.4888, 0.4106, 0.5815], ["Si", 0.7855, 0.2011, 0.7596], ["O", 0.7696, 0.94, 0.0453], ["Si", 0.0597, 0.784, 0.3163], ["O", 0.9249, 0.3537, 0.5723], ["Si", 0.6988, 0.4391, 0.7728], ["O", 0.3167, 0.2924, 0.5042], ["O", 0.2585, 0.8392, 0.8704], ["Si", 0.6834, 0.4073, 0.1147], ["O", 0.4972, 0.1187, 0.1963], ["Si", 0.7304, 0.5981, 0.9818], ["O", 0.0402, 0.8639, 0.4289], ["O", 0.731, 0.1012, 0.4176], ["Si", 0.3188, 0.84, 0.6286], ["Si", 0.3623, 0.418, 0.5295], ["N", 0.5826, 0.5714, 0.4415], ["Si", 0.1032, 0.5317, 0.0353], ["O", 0.2625, 0.0853, 0.554], ["O", 0.4183, 0.5696, 0.7715], ["O", 0.5712, 0.8478, 0.3901], ["O", 0.5727, 0.4164, 0.8148], ["O", 0.7545, 0.9195, 0.2955], ["Si", 0.8002, 0.0479, 0.3098], ["O", 0.3957, 0.1289, 0.3857], ["O", 0.2844, 0.0848, 0.1834], ["Si", 0.0395, 0.5342, 0.3817], ["O", 0.9318, 0.0428, 0.3486], ["O", 0.7014, 0.7062, 0.264], ["Si", 0.1166, 0.3791, 0.214], ["O", 0.3742, 0.875, 0.5092], ["O", 0.0608, 0.4034, 0.3337], ["O", 0.5793, 0.8607, 0.1651], ["O", 0.3636, 0.2802, 0.1141], ["O", 0.3204, 0.6416, 0.1709], ["Si", 0.9699, 0.9787, 0.4648], ["Si", 0.4358, 0.8445, 0.3904], ["N", 0.7966, 0.3383, 0.8007], ["O", 0.2343, 0.4443, 0.2164], ["Si", 0.3637, 0.1631, 0.513], ["Si", 0.2466, 0.1951, 0.1116], ["O", 0.9452, 0.7735, 0.243], ["Hf", 0.0518, 0.124, 0.9098], ["Hf", 0.9888, 0.211, 0.6435], ["Si", 0.6216, 0.4783, 0.3314], ["O", 0.7935, 0.1136, 0.1902], ["O", 0.0346, 0.4403, 0.1139], ["O", 0.4983, 0.5151, 0.2591], ["O", 0.0236, 0.5497, 0.9203], ["Hf", 0.619, 0.8656, 0.0049], ["O", 0.142, 0.2489, 0.1812], ["O", 0.9117, 0.1481, 0.7902], ["Si", 0.7504, 0.048, 0.5441], ["Hf", 0.1867, 0.3804, 0.8374], ["O", 0.8516, 0.9548, 0.532], ["O", 0.3475, 0.3602, 0.8167], ["O", 0.6379, 0.5097, 0.0358], ["O", 0.6751, 0.7182, 0.9566], ["Hf", 0.8889, 0.4147, 0.9468], ["Si", 0.0112, 0.4514, 0.6166], ["O", 0.2004, 0.1724, 0.9844], ["Si", 0.4972, 0.2234, 0.1049], ["Si", 0.2986, 0.5852, 0.7062], ["N", 0.8485, 0.5776, 0.0561], ["N", 0.1179, 0.6438, 0.3271], ["O", 0.0956, 0.3592, 0.6834], ["O", 0.0645, 0.748, 0.7929], ["O", 0.7617, 0.5359, 0.8567], ["O", 0.9099, 0.5605, 0.3517], ["O", 0.79, 0.3459, 0.0601], ["O", 0.6438, 0.3758, 0.4236], ["Si", 0.6507, 0.8336, 0.2781], ["Si", 0.3804, 0.9005, 0.8564], ["N", 0.0408, 0.0691, 0.5537], ["O", 0.4018, 0.7117, 0.3657], ["O", 0.6463, 0.9956, 0.6098], ["O", 0.2839, 0.4822, 0.6153], ["O", 0.5774, 0.3295, 0.1563], ["Si", 0.8231, 0.0647, 0.0628], ["O", 0.435, 0.486, 0.9781], ["Si", 0.6319, 0.1271, 0.9195], ["Hf", 0.8457, 0.6402, 0.2199], ["O", 0.4252, 0.8666, 0.7191], ["Si", 0.4461, 0.4546, 0.8462], ["N", 0.1963, 0.91, 0.6704], ["Si", 0.4538, 0.5877, 0.3772], ["O", 0.3911, 0.0346, 0.8277], ["O", 0.4598, 0.8476, 0.9499], ["O", 0.2935, 0.705, 0.639], ["O", 0.0306, 0.3148, 0.905], ["Si", 0.1426, 0.8641, 0.8004], ["O", 0.6916, 0.4737, 0.6388], ["O", 0.1321, 0.1444, 0.7337], ["Si", 0.1974, 0.6839, 0.2092], ["O", 0.1223, 0.6524, 0.0937], ["O", 0.361, 0.4991, 0.4196], ["O", 0.6114, 0.993, 0.8788], ["O", 0.4631, 0.1459, 0.605], ["Si", 0.6055, 0.4578, 0.5333], ["O", 0.759, 0.1429, 0.9665], ["O", 0.0631, 0.5263, 0.5172], ["Hf", 0.3649, 0.4846, 0.1244], ["O", 0.2144, 0.4618, 0.9973], ["O", 0.9536, 0.0862, 0.0342], ["Si", 0.3932, 0.0633, 0.2649], ["O", 0.6529, 0.1643, 0.7805], ["O", 0.9731, 0.5471, 0.7119], ["O", 0.169, 0.8192, 0.2379], ["Si", 0.1607, 0.0474, 0.6315], ["O", 0.7997, 0.1618, 0.6221], ["O", 0.7185, 0.4728, 0.2377], ["Si", 0.0635, 0.6108, 0.7975], ["O", 0.392, 0.929, 0.2933], ["N", 0.1906, 0.5546, 0.79]]}, "run_times": ["r²SCAN and HSE06 on the channel's crystal in our DFT code (4 atoms): 11 s on 16 vCPUs (Intel Xeon).", "melt, quench and vibrations of the glass with PET-MAD, 6 runs (116 atoms): 3,209 to 3,481 s each on 4 vCPUs (AMD EPYC).", "r²SCAN relaxation of the glass in our DFT code, 6 runs (116 atoms): 228 to 942 s each on 16 vCPUs (AMD EPYC, Intel Xeon).", "levels of the glass in our DFT code, once with HSE06 and twice with dielectric-dependent PBE0, 6 runs (116 atoms): 462 to 1,252 s each on 16 vCPUs (AMD EPYC, Intel Xeon).", "melt and quench of the insulator on the channel with PET-MAD, 10 runs (293 atoms): 1,314 to 7,135 s each on 16 vCPUs (AMD EPYC, Intel Xeon).", "r²SCAN relaxation of the stack in our DFT code, 10 runs (383 atoms): 347 to 635 s each on 16 vCPUs (AMD EPYC, Intel Xeon)."]}